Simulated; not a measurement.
{"material": "Os(0001) on WO₃(010) (monoclinic tungsten trioxide structure)", "family": "metal films on oxides and halides", "design": {"metal": "Os(0001)", "substrate": "WO3(010)"}, "interface": "Os(0001) on WO₃(010) (monoclinic tungsten trioxide structure)", "metal_structure": "hcp", "model": "A clean film on a clean face, at 0 K. It is strained to a common cell with at least six of its atoms to a layer, and never to a smaller one or a multiple of that, even where the two lattices match, so it usually meets the face at many different sites. The work of adhesion is the work to part them, or twice the metal's surface energy if that is less. The contact angle follows from it by the Young–Dupré equation.", "method": "r²SCAN+rVV10 with PAW at 450 eV, in the DFT code. The learned potential PET-MAD searched for the face's reconstruction and the film's placing, and DFT relaxed the lowest that it found, with the ceramic's lower half held and the film's outer layers rigid. There is no dipole correction. Each material's crystal and surface energy, and an insulator's band edges, were calculated once beforehand, and aren't among this design's timed runs.", "check_against_measurements": {"summary": "The work of adhesion was compared with published wetting, mostly read at second hand (Harding 1970, Ogino 1973, Li 1992, Gladkikh 2015, and others). Nearly all is of liquid drops, whose works were divided by 0.78, the median ratio of the liquids' measured tensions to the calculated surface energies. On 46 pairs, changes were 0.73 J/m² off, against 0.84 for predicting none, but changes of substrate alone were no better than predicting none, and Fe, Co and Ni on silica came out about 1 J/m² too low. So the least change is supported only for a change of metal. A single contact angle, fitted to all pairs, does better, at 0.60. Pairs that reacted in the laboratory were left out, though some are allowed here, such as Ti on MgO. The angle was not scored, and the height and the barrier are unchecked. Three pairs that were found later, on Y₂O₃ and BaTiO₃, were missed by 0.4 to 0.6 J/m², and leave those figures nearly as they are. Only 16 of the listed crystals were compared, so the rest are unchecked, as are films of Sb, Bi and compounds.", "properties": {"work of adhesion": {"bar": "missed, with an error in a change of 0.73 J/m² where at most 0.45 was allowed, and 73% of signs right where 80% were needed", "least_change_taken_as_resolved": "0.8 J/m²"}}, "failed": {"a work of adhesion's change between two substrates": "an error in a change of 0.68 J/m², against a bar of 0.45 and 0.60 for predicting no change"}}, "warnings": ["A barrier below about 1 eV may be no barrier at all, since r²SCAN's Fermi level stops near its own conduction edge, which lies up to 0.8 eV below HSE06's.", "There is no Hubbard U, and no spin unless the metal is a magnet, so electrons that pass to the oxide's cations are poorly described."], "work_of_adhesion_J_per_m2": 0.88, "work_to_part_J_per_m2": 0.88, "work_to_part_before_sides_relax_J_per_m2": 1.21, "work_to_part_by_PET_MAD_J_per_m2": 0.57, "given_back_as_sides_relax_J_per_m2": {"film": 0.04, "ceramic": 0.28}, "contact_angle_degrees": 139, "metal_surface_energy_J_per_m2": 3.64, "ceramic_surface_energy_mean_of_both_faces_J_per_m2": 0.78, "first_layer_above_highest_ceramic_atom_angstrom": 1.94, "first_layer_to_nearest_ceramic_atom": {"Os–O": {"least_angstrom": 1.99, "mean_angstrom": 3.04, "film_atoms": 17, "film_atoms_near_the_least": 4, "near_means_within_angstrom": 0.35}, "Os–W": {"least_angstrom": 3.73, "mean_angstrom": 4.21, "film_atoms": 17, "film_atoms_near_the_least": 4, "near_means_within_angstrom": 0.35}}, "in_the_top_angstrom_of_a_cell_of_the_bare_face": "2 O", "area_angstrom2": 110.9, "film_principal_strains": [0.01, 0.0001], "angle_as_laid_between_film_shortest_in_plane_bond_and_face_shortest_repeat_degrees": 19.1, "k_mesh": [4, 2, 1], "electron_barrier_with_HSE06_edges_eV": 0.07, "ceramic_HSE06_gap_on_its_mesh_eV": 3.1, "barrier_range_over_the_middle_atoms_eV": 0.49, "barrier_definition": "The bulk's HSE06 conduction edge, lined up on the electrostatic potential at the slab's middle atoms, less the slab's r²SCAN+rVV10 Fermi level. The range is the span of those atoms' line-ups. That span is between single sites of a thin, relaxed slab, and isn't the mean's error. In 173 test designs the innermost atoms alone moved the mean by at most about 0.25 eV.", "bulk_HSE06_and_r2SCAN_edges_seconds_on_16_CPUs": 1172, "crystals": ["WO₃ is indexed in P21/c, with a = 7.277 Å, b = 7.432 Å, c = 10.402 Å, β = 132.9°, as DFT relaxed it. It started from the Crystallography Open Database's entry 2106382, which PET-MAD relaxed first."], "structure_relaxed_by_PET_MAD": {"cell_angstrom": [[-4.955, 5.329, 0.0], [-10.892, -10.657, 0.0], [0.0, 0.0, 35.175]], "elements": ["O", "O", "O", "O", "O", "O", "O", "O", "O", "O", "W", "W", "O", "O", "W", "W", "W", "W", "O", "O", "W", "W", "O", "O", "O", "O", "O", "O", "O", "O", "O", "O", "O", "O", "O", "O", "O", "O", "O", "O", "O", "O", "W", "W", "O", "O", "W", "W", "W", "W", "O", "O", "W", "W", "O", "O", "O", "O", "O", "O", "O", "O", "O", "O", "O", "O", "O", "O", "O", "O", "O", "O", "O", "O", "W", "W", "O", "O", "W", "W", "W", "W", "O", "O", "W", "W", "O", "O", "O", "O", "O", "O", "O", "O", "O", "O", "O", "O", "O", "O", "O", "O", "O", "O", "O", "O", "W", "W", "O", "O", "W", "W", "W", "W", "O", "O", "W", "W", "O", "O", "O", "O", "O", "O", "O", "O", "O", "O", "Os", "Os", "Os", "Os", "Os", "Os", "Os", "Os", "Os", "Os", "Os", "Os", "Os", "Os", "Os", "Os", "Os", "Os", "Os", "Os", "Os", "Os", "Os", "Os", "Os", "Os", "Os", "Os", "Os", "Os", "Os", "Os", "Os", "Os", "Os", "Os", "Os", "Os", "Os", "Os", "Os", "Os", "Os", "Os", "Os", "Os", "Os", "Os", "Os", "Os", "Os", "Os", "Os", "Os", "Os", "Os", "Os", "Os", "Os", "Os", "Os", "Os", "Os", "Os", "Os", "Os", "Os", "Os"], "positions_angstrom": [[-7.886, 0.267, 5.506], [-13.332, -5.062, 5.506], [-4.631, 2.788, 5.5], [-10.078, -2.541, 5.5], [-6.612, -3.973, 7.449], [-12.058, -9.302, 7.449], [-1.372, -1.205, 7.168], [-6.818, -6.534, 7.168], [-6.393, -1.299, 7.172], [-11.839, -6.628, 7.172], [-2.588, -0.074, 7.977], [-8.034, -5.403, 7.977], [-6.269, 1.454, 7.33], [-11.715, -3.875, 7.33], [-5.461, -2.696, 7.947], [-10.907, -8.024, 7.947], [-4.825, 2.874, 7.171], [-10.271, -2.454, 7.171], [-3.939, -1.248, 7.955], [-9.386, -6.576, 7.955], [-7.607, 0.231, 7.167], [-13.053, -5.098, 7.167], [-3.675, 1.396, 7.634], [-9.122, -3.933, 7.634], [-3.988, -3.794, 7.674], [-9.434, -9.123, 7.674], [-14.489, -6.492, 7.599], [-9.043, -1.163, 7.599], [-5.77, -2.612, 9.642], [-11.216, -7.94, 9.642], [-2.152, -0.018, 9.65], [-7.598, -5.347, 9.65], [-7.35, 0.025, 9.49], [-12.796, -5.304, 9.49], [-5.255, 2.887, 9.48], [-10.701, -2.441, 9.48], [-4.104, -1.154, 11.272], [-9.55, -6.483, 11.272], [-3.635, 1.543, 11.218], [-9.081, -3.785, 11.218], [-3.922, -3.795, 11.185], [-9.368, -9.124, 11.185], [-2.76, -0.066, 11.748], [-8.206, -5.394, 11.748], [-9.214, -1.071, 11.279], [-14.661, -6.399, 11.279], [-5.391, -2.744, 11.793], [-10.837, -8.072, 11.793], [-4.925, 2.899, 11.188], [-10.371, -2.43, 11.188], [-11.989, -9.434, 11.836], [-6.543, -4.106, 11.836], [-7.568, 0.192, 11.204], [-13.015, -5.136, 11.204], [-6.404, 3.903, 11.801], [-11.85, -1.425, 11.801], [-6.691, -1.37, 11.801], [-12.137, -6.699, 11.801], [-6.222, 1.307, 11.624], [-11.668, -4.022, 11.624], [-4.888, -2.607, 13.429], [-10.335, -7.936, 13.429], [-2.996, 0.11, 13.436], [-8.442, -5.219, 13.436], [-8.197, 0.11, 13.567], [-13.643, -5.219, 13.567], [-4.643, 2.722, 13.574], [-10.089, -2.607, 13.574], [-6.479, -4.036, 15.256], [-11.925, -9.377, 15.283], [-1.518, -1.394, 15.203], [-6.982, -6.706, 15.149], [-6.633, -1.454, 15.142], [-12.1, -6.781, 15.192], [-2.38, 0.198, 15.704], [-7.837, -5.112, 15.665], [-6.301, 1.202, 15.196], [-11.758, -4.113, 15.182], [-5.146, -2.464, 15.688], [-10.608, -7.785, 15.724], [-5.161, 2.578, 15.198], [-10.624, -2.733, 15.192], [-4.015, -1.097, 15.722], [-9.484, -6.421, 15.739], [-7.948, -0.104, 15.238], [-13.402, -5.417, 15.242], [-3.682, 1.508, 15.802], [-9.152, -3.811, 15.811], [-3.872, -3.818, 15.787], [-9.34, -9.13, 15.764], [-14.749, -6.505, 15.73], [-9.307, -1.179, 15.72], [-5.544, -2.509, 17.437], [-10.995, -7.858, 17.484], [-2.1, 0.076, 17.476], [-7.553, -5.265, 17.422], [-7.327, -0.211, 17.352], [-12.801, -5.305, 17.35], [-5.518, 2.676, 17.352], [-11.065, -2.521, 17.351], [-3.858, -1.135, 19.041], [-9.365, -6.412, 19.031], [-3.673, 1.574, 19.279], [-9.144, -3.717, 18.97], [-8.813, 1.416, 19.03], [-14.28, -3.844, 19.342], [-2.366, 0.196, 19.529], [-7.874, -5.04, 19.472], [-9.18, -1.207, 19.235], [-14.635, -6.515, 19.023], [-5.014, -2.464, 19.453], [-10.526, -7.698, 19.508], [-5.202, 2.591, 19.037], [-10.68, -2.65, 19.02], [-11.929, -9.247, 19.709], [-6.472, -3.911, 19.58], [-7.757, -0.119, 19.014], [-13.264, -5.371, 19.008], [-6.161, 3.979, 19.734], [-11.724, -1.293, 19.76], [-6.527, -1.276, 19.794], [-12.081, -6.561, 19.752], [-6.33, 1.281, 19.567], [-11.731, -3.992, 19.587], [-4.611, -2.615, 21.177], [-10.26, -7.524, 21.26], [-2.795, -0.075, 21.237], [-8.405, -4.965, 21.169], [-15.756, -6.271, 23.251], [-18.529, -5.916, 23.191], [-20.193, -8.158, 23.166], [-21.747, -10.401, 23.268], [-23.354, -12.595, 23.263], [-24.997, -14.789, 23.264], [-19.657, -3.401, 23.27], [-21.319, -5.6, 23.276], [-22.927, -7.807, 23.27], [-24.486, -10.05, 23.169], [-26.154, -12.295, 23.201], [-16.906, -3.768, 23.286], [-17.384, -8.482, 23.244], [-23.988, -5.357, 23.258], [-25.633, -7.516, 23.257], [-27.281, -9.711, 23.244], [-28.914, -11.926, 23.257], [-15.606, -4.707, 25.349], [-18.349, -4.401, 25.331], [-19.97, -6.595, 25.302], [-21.599, -8.778, 25.321], [-23.247, -10.972, 25.323], [-24.87, -13.163, 25.328], [-19.458, -1.879, 25.346], [-21.092, -4.072, 25.349], [-22.718, -6.273, 25.353], [-24.347, -8.482, 25.326], [-25.965, -10.666, 25.301], [-27.596, -12.85, 25.333], [-17.252, -6.896, 25.318], [-18.88, -9.08, 25.32], [-20.497, -11.288, 25.351], [-27.079, -8.164, 25.343], [-28.708, -10.352, 25.34], [-15.783, -6.275, 27.519], [-18.522, -5.961, 27.519], [-20.152, -8.155, 27.519], [-21.783, -10.35, 27.519], [-23.414, -12.544, 27.519], [-25.044, -14.738, 27.519], [-19.63, -3.454, 27.519], [-21.26, -5.648, 27.519], [-22.891, -7.842, 27.519], [-24.522, -10.036, 27.519], [-26.153, -12.23, 27.519], [-16.891, -3.767, 27.519], [-17.413, -8.469, 27.519], [-24.0, -5.334, 27.519], [-25.63, -7.528, 27.519], [-27.261, -9.723, 27.519], [-28.892, -11.917, 27.519], [-15.608, -4.707, 29.675], [-18.348, -4.394, 29.675], [-19.978, -6.588, 29.675], [-21.609, -8.782, 29.675], [-23.24, -10.976, 29.675], [-24.87, -13.171, 29.675], [-19.456, -1.886, 29.675], [-21.086, -4.08, 29.675], [-22.717, -6.275, 29.675], [-24.348, -8.469, 29.675], [-25.978, -10.663, 29.675], [-27.609, -12.857, 29.675], [-17.239, -6.902, 29.675], [-18.87, -9.096, 29.675], [-20.501, -11.29, 29.675], [-27.087, -8.155, 29.675], [-28.717, -10.35, 29.675]]}, "structure_relaxed_by_DFT": {"cell_angstrom": [[-4.955, 5.329, 0.0], [-10.892, -10.657, 0.0], [0.0, 0.0, 35.175]], "elements": ["O", "O", "O", "O", "O", "O", "O", "O", "O", "O", "W", "W", "O", "O", "W", "W", "W", "W", "O", "O", "W", "W", "O", "O", "O", "O", "O", "O", "O", "O", "O", "O", "O", "O", "O", "O", "O", "O", "O", "O", "O", "O", "W", "W", "O", "O", "W", "W", "W", "W", "O", "O", "W", "W", "O", "O", "O", "O", "O", "O", "O", "O", "O", "O", "O", "O", "O", "O", "O", "O", "O", "O", "O", "O", "W", "W", "O", "O", "W", "W", "W", "W", "O", "O", "W", "W", "O", "O", "O", "O", "O", "O", "O", "O", "O", "O", "O", "O", "O", "O", "O", "O", "O", "O", "O", "O", "W", "W", "O", "O", "W", "W", "W", "W", "O", "O", "W", "W", "O", "O", "O", "O", "O", "O", "O", "O", "O", "O", "Os", "Os", "Os", "Os", "Os", "Os", "Os", "Os", "Os", "Os", "Os", "Os", "Os", "Os", "Os", "Os", "Os", "Os", "Os", "Os", "Os", "Os", "Os", "Os", "Os", "Os", "Os", "Os", "Os", "Os", "Os", "Os", "Os", "Os", "Os", "Os", "Os", "Os", "Os", "Os", "Os", "Os", "Os", "Os", "Os", "Os", "Os", "Os", "Os", "Os", "Os", "Os", "Os", "Os", "Os", "Os", "Os", "Os", "Os", "Os", "Os", "Os", "Os", "Os", "Os", "Os", "Os", "Os"], "positions_angstrom": [[-7.886, 0.267, 5.506], [-13.332, -5.062, 5.506], [-4.631, 2.788, 5.5], [-10.078, -2.541, 5.5], [-6.612, -3.973, 7.449], [-12.058, -9.302, 7.449], [-1.372, -1.205, 7.168], [-6.818, -6.534, 7.168], [-6.393, -1.299, 7.172], [-11.839, -6.628, 7.172], [-2.588, -0.074, 7.977], [-8.034, -5.403, 7.977], [-6.269, 1.454, 7.33], [-11.715, -3.875, 7.33], [-5.461, -2.696, 7.947], [-10.907, -8.024, 7.947], [-4.825, 2.874, 7.171], [-10.271, -2.454, 7.171], [-3.939, -1.248, 7.955], [-9.386, -6.576, 7.955], [-7.607, 0.231, 7.167], [-13.053, -5.098, 7.167], [-3.675, 1.396, 7.634], [-9.122, -3.933, 7.634], [-3.988, -3.794, 7.674], [-9.434, -9.123, 7.674], [-14.489, -6.492, 7.599], [-9.043, -1.163, 7.599], [-5.77, -2.612, 9.642], [-11.216, -7.94, 9.642], [-2.152, -0.018, 9.65], [-7.598, -5.347, 9.65], [-7.35, 0.025, 9.49], [-12.796, -5.304, 9.49], [-5.255, 2.887, 9.48], [-10.701, -2.441, 9.48], [-4.104, -1.154, 11.272], [-9.55, -6.483, 11.272], [-3.635, 1.543, 11.218], [-9.081, -3.785, 11.218], [-3.922, -3.795, 11.185], [-9.368, -9.124, 11.185], [-2.76, -0.066, 11.748], [-8.206, -5.394, 11.748], [-9.214, -1.071, 11.279], [-14.661, -6.399, 11.279], [-5.391, -2.744, 11.793], [-10.837, -8.072, 11.793], [-4.925, 2.899, 11.188], [-10.371, -2.43, 11.188], [-11.989, -9.434, 11.836], [-6.543, -4.106, 11.836], [-7.568, 0.192, 11.204], [-13.015, -5.136, 11.204], [-6.404, 3.903, 11.801], [-11.85, -1.425, 11.801], [-6.691, -1.37, 11.801], [-12.137, -6.699, 11.801], [-6.222, 1.307, 11.624], [-11.668, -4.022, 11.624], [-4.888, -2.607, 13.429], [-10.335, -7.936, 13.429], [-2.996, 0.11, 13.436], [-8.442, -5.219, 13.436], [-8.197, 0.11, 13.567], [-13.643, -5.219, 13.567], [-4.643, 2.722, 13.574], [-10.089, -2.607, 13.574], [-6.472, -4.034, 15.271], [-11.916, -9.373, 15.3], [-1.505, -1.385, 15.188], [-6.967, -6.7, 15.135], [-6.641, -1.448, 15.134], [-12.104, -6.773, 15.18], [-2.369, 0.187, 15.736], [-7.824, -5.128, 15.698], [-6.298, 1.207, 15.184], [-11.753, -4.11, 15.175], [-5.17, -2.451, 15.724], [-10.629, -7.774, 15.758], [-5.145, 2.581, 15.207], [-10.605, -2.733, 15.204], [-4.015, -1.088, 15.728], [-9.481, -6.413, 15.742], [-7.95, -0.082, 15.247], [-13.404, -5.397, 15.25], [-3.663, 1.516, 15.789], [-9.13, -3.804, 15.801], [-3.885, -3.804, 15.78], [-9.347, -9.116, 15.758], [-14.753, -6.495, 15.719], [-9.31, -1.168, 15.708], [-5.567, -2.493, 17.451], [-11.011, -7.841, 17.495], [-2.095, 0.068, 17.488], [-7.54, -5.277, 17.435], [-7.351, -0.169, 17.336], [-12.832, -5.312, 17.334], [-5.476, 2.695, 17.327], [-11.011, -2.51, 17.324], [-3.885, -1.117, 19.079], [-9.372, -6.417, 19.049], [-3.669, 1.568, 19.286], [-9.14, -3.737, 18.988], [-8.822, 1.438, 19.055], [-14.278, -3.836, 19.364], [-2.385, 0.193, 19.569], [-7.882, -5.068, 19.515], [-9.191, -1.197, 19.189], [-14.646, -6.503, 19.026], [-5.044, -2.459, 19.502], [-10.537, -7.712, 19.557], [-5.177, 2.622, 19.024], [-10.651, -2.64, 19.008], [-11.918, -9.251, 19.725], [-6.474, -3.924, 19.6], [-7.756, -0.086, 19.014], [-13.253, -5.357, 19.013], [-6.205, 3.966, 19.716], [-11.751, -1.313, 19.747], [-6.544, -1.279, 19.787], [-12.088, -6.573, 19.741], [-6.313, 1.284, 19.497], [-11.728, -4.001, 19.512], [-4.638, -2.609, 21.216], [-10.271, -7.486, 21.289], [-2.77, -0.078, 21.276], [-8.396, -4.967, 21.206], [-15.766, -6.28, 23.229], [-18.533, -5.924, 23.202], [-20.192, -8.16, 23.176], [-21.762, -10.408, 23.243], [-23.361, -12.597, 23.244], [-25.01, -14.789, 23.241], [-19.649, -3.41, 23.248], [-21.313, -5.617, 23.254], [-22.93, -7.814, 23.248], [-24.499, -10.057, 23.18], [-26.157, -12.289, 23.214], [-16.913, -3.769, 23.266], [-17.396, -8.488, 23.224], [-23.993, -5.358, 23.228], [-25.639, -7.512, 23.229], [-27.293, -9.718, 23.23], [-28.927, -11.93, 23.234], [-15.612, -4.714, 25.326], [-18.352, -4.406, 25.308], [-19.981, -6.598, 25.303], [-21.611, -8.791, 25.308], [-23.246, -10.982, 25.308], [-24.874, -13.177, 25.32], [-19.465, -1.888, 25.298], [-21.102, -4.081, 25.305], [-22.724, -6.281, 25.304], [-24.35, -8.479, 25.3], [-25.978, -10.669, 25.294], [-27.611, -12.861, 25.309], [-17.252, -6.91, 25.305], [-18.881, -9.094, 25.306], [-20.508, -11.293, 25.308], [-27.089, -8.17, 25.301], [-28.72, -10.356, 25.303], [-15.787, -6.284, 27.451], [-18.526, -5.97, 27.451], [-20.156, -8.164, 27.451], [-21.787, -10.359, 27.451], [-23.418, -12.553, 27.451], [-25.048, -14.747, 27.451], [-19.634, -3.463, 27.451], [-21.264, -5.657, 27.451], [-22.895, -7.851, 27.451], [-24.526, -10.045, 27.451], [-26.157, -12.239, 27.451], [-16.895, -3.776, 27.451], [-17.417, -8.478, 27.451], [-24.004, -5.344, 27.451], [-25.634, -7.538, 27.451], [-27.265, -9.732, 27.451], [-28.896, -11.926, 27.451], [-15.612, -4.716, 29.606], [-18.352, -4.403, 29.606], [-19.982, -6.597, 29.606], [-21.613, -8.791, 29.606], [-23.244, -10.986, 29.606], [-24.874, -13.18, 29.606], [-19.46, -1.896, 29.606], [-21.09, -4.09, 29.606], [-22.721, -6.284, 29.606], [-24.352, -8.478, 29.606], [-25.982, -10.672, 29.606], [-27.613, -12.866, 29.606], [-17.243, -6.911, 29.606], [-18.874, -9.105, 29.606], [-20.505, -11.299, 29.606], [-27.091, -8.164, 29.606], [-28.721, -10.359, 29.606]]}, "run_times": ["search of a film's placings with PET-MAD (196 atoms): 222 s on 16 vCPUs (Intel Xeon).", "r²SCAN+rVV10 relaxation of a slab, 5 runs (68 to 196 atoms): 92 to 624 s each on 16 vCPUs (AMD EPYC, Intel Xeon).", "r²SCAN+rVV10 levels of a slab (196 atoms): 215 s on 16 vCPUs (Intel Xeon)."]}